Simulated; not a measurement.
{"formula": "LaSnO", "space_group": "P4/nmm", "property": "surface energy and work function", "of": {"face": "(1 0 0)", "termination": "half a plane of LaSnO, with LaSnO at 2.05 Å beneath it as cut"}, "method": {"name": "r²SCAN on a slab", "program": "dft", "known_error": "In our r²SCAN tests, work functions were 0.2 eV too low on average and up to 0.7 (37 faces of 16 crystals), and five elements' mean surface energies within 21% of measurement; compounds' are untested."}, "notes": ["The surface stress is rough: in our test on one face of a metal, it went from 0.8 to 1.9 N/m with the mesh and the thickness.", "The cut leaves half of one plane on each side, and a face that ends in a whole plane can have very different values.", "The cut breaks 11.6 La–Sn (3.77 Å), 5.8 La–La (3.76 Å), 5.8 La–O (2.37 Å) and 5.8 Sn–Sn (3.12 Å) bonds per nm², for the two new faces together.", "The slab is bare and stoichiometric. A learned potential (PET-OMat) chose its cut and starting positions, from which r²SCAN relaxed it, with its middle held. A reconstruction may have been missed, and no other thickness was tried.", "The values leave out spin–orbit coupling."], "caution": "Some of these results are doubtful; see the notes after them.", "structure": {"origin_choice": 2, "cell": {"a": 4.091, "c": 8.41}, "sites": [["La", "2c", 0.25, 0.25, 0.1432], ["Sn", "2c", 0.25, 0.25, 0.5702], ["O", "2a", 0.75, 0.25, 0]], "relaxed_in": "r²SCAN", "starting_structure": "a calculated one from the Alexandria database", "slab": {"atoms": 48, "thickness_A": 16.4, "surface_cell": {"a": 4.09, "b": 16.82, "gamma": 90.0}}}, "values": {"surface_energy_J_per_m2": 0.77, "work_function_eV": 2.85, "tensile_surface_stress_averaged_over_directions_N_per_m": -0.7, "outer_atoms_move_out_from_slab_middle_A": {"La": -0.12, "Sn": -0.58, "O": 0.0}}, "ground_state": {"method": "r²SCAN", "program": "dft", "energy_above_hull_meV_per_atom": 0, "magnetic_order": "none"}, "notes_on_the_results": {"notes": ["The final run, on a finer mesh than the relaxation's, leaves forces of up to 0.09 eV/Å, so the moves are rough.", "Another cut of this face gives 0.74 J/m²."]}, "run_times": {"this_property": ["The learned potential PET-OMat, first guess at the structure, which DFT may not use (6 atoms): 9 s on 4 vCPUs (Intel Xeon).", "The learned potential PET-OMat, screening and relaxations of candidate slabs, 3 runs (at most 112 atoms): from 34 s (1 face) to 2.7 min (12 faces) on 16 vCPUs, summing to 4.0 min.", "r²SCAN relaxation in a fixed cell (24 atoms, 36 k-points, cell with vacuum, 6 steps): 3.1 min on 4 vCPUs (Intel Xeon Platinum 8488C).", "r²SCAN relaxation in a fixed cell, 3 runs (cell with vacuum): from 12 s (12 atoms, 81 k-points, 5 steps) to 94 s (48 atoms, 27 k-points, 7 steps) on 16 vCPUs (AMD EPYC), summing to 2.3 min.", "r²SCAN single point, 5 runs: from 16 s (6 atoms, 1,568 k-points) to 3.5 min (24 atoms, 84 k-points, cell with vacuum) on 4 vCPUs, summing to 5.8 min.", "r²SCAN single point, 3 runs: from 20 s (12 atoms, 896 k-points) to 3.0 min (48 atoms, 56 k-points, cell with vacuum) on 16 vCPUs (AMD EPYC), summing to 3.8 min.", "Together these used 3.3 vCPU-hours.", "These runs were for 4 cuts of its faces together."]}}